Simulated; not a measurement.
{"formula": "ScInTe3", "space_group": "Cmc2_1", "property": "point defect", "of": {"defect": "Mg on Sc's site"}, "method": {"name": "r²SCAN+rVV10 supercell at one k-point, searched from several starting structures in PBEsol, corrected for its size, and set against HSE06's band edges", "program": "VASP 6.6.1, with our DFT code for the band edges and the permittivity, and pydefect 0.10.1 for the correction", "known_error": "Twenty-four acceptors' levels were 0.26 eV from measured ones on average, and mostly too deep; formation energies were 0.5 eV off for Schottky and Frenkel pairs, nearly all in halides, and a like calculation of neutral oxygen vacancies was 0.8 eV off."}, "notes": ["Charges from +1 to −1 were calculated, in a supercell of 50 atoms whose images lie 11.1 Å apart. There, at one mean-value k-point, away from Γ, VASP relaxed nine defect structures with PBEsol, and then, with r²SCAN+rVV10, the best at each charge that the defect held. A relaxation stops, often at its first step in the second functional, once it is predicted to gain under 4 meV more in the first or 8 meV in the second, and that gain is counted. One that runs out of steps may have up to 50 meV left. The size correction (after Kumagai and Oba) uses a static permittivity of 9.3 to 18.2 by axis.", "Only the nearest neighbours are listed, so longer bonds may be left out.", "The remaining notes are on the crystal's structure and ground state.", "Without spin–orbit coupling, a narrow gap in r²SCAN+rVV10 of a compound of Sb, Te, Hg or Tl can be too wide as well as too narrow.", "With spin–orbit coupling a gap in r²SCAN+rVV10 is usually too narrow, so it needn't be nearer the real one than the gap without."], "caution": "Some of these results are doubtful; see the notes after them.", "values": {"host_band_gap_eV": 1.16, "stable_charges": [0, -1], "transition_levels": [{"charges": "0/-1", "above_valence_band_eV": 0.03, "below_conduction_band_eV": 1.13, "kind": "shallow acceptor"}], "formation_energy_with_fermi_level_at_valence_band_top_eV": {"0": 0.6, "-1": 0.63}, "formation_energy_with_fermi_level_in_mid_gap_eV": 0.05, "growth_for_these_energies": {"favours_the_defect": "most", "chemical_potentials_from_elements_at_0_K_eV": {"Mg": -2.13, "Sc": -3.58}, "in_equilibrium_with": ["the phases into which the crystal would decompose, in its place", "solid In₂Te₃ from our own calculations", "solid Sc₂Te₃ from the Materials Project", "solid In₂Te₅ from the Materials Project", "solid MgIn₂Te₄ from the Materials Project"]}}, "structure": {"cell": {"a": 4.281, "b": 21.829, "c": 7.065}, "sites": [["Sc", "4a", 0, 0.1675, 0], ["In", "4a", 0, 0.3809, 0.0804], ["Te", "4a", 0, 0.0582, 0.7542], ["Te", "4a", 0, 0.2683, 0.2816], ["Te", "4a", 0, 0.3964, 0.695]], "relaxed_in": "r²SCAN+rVV10", "starting_structure": "a calculated one from the Alexandria database"}, "ground_state": {"method": "r²SCAN+rVV10", "program": "our DFT code", "energy_above_hull_meV_per_atom": 18, "magnetic_order": "none"}, "notes_on_the_results": {"notes": ["Aligned by the mean electrostatic potential, HSE06's valence-band top lies 0.19 eV below r²SCAN+rVV10's, and its conduction-band bottom 0.23 eV above r²SCAN+rVV10's, whose gap is 0.74 eV with the supercell's settings. These values leave out spin–orbit coupling, which narrows the ground state's gap by 0.27 eV. Unless it is said below, a deep level stays put while those edges move, so its depth changes by that edge's shift.", "The level (0/−1) is shallow: no deeper state of its hole was found by a search that began in PBEsol, and a hydrogen-like model with a calculated band mass of 0.44 free-electron masses binds it by roughly 0.029 eV.", "At a charge of −1, it has 6 Te at 2.93 to 3.06 Å, where Sc had 6 Te at 2.90 to 2.99 Å.", "These energies put the crystal 18 meV per atom above its competing phases of other formulas, which is within the functional's error, so it is taken as level with them, which narrows the chemical potentials' range or fixes them.", "With the Fermi level at the valence-band top, the formation energy is 1.45 eV at a charge of +1. By these runs that charge is never stable, and in a larger cell the defect may not keep it.", "With the Fermi level less than 0.53 eV below the conduction-band bottom its energy is below zero, so it would form until it had pushed the Fermi level back."]}, "run_times": {"this_property": ["Our DFT code, r²SCAN single point, 2 runs (10 atoms): 9 s (36 k-points) and 17 s (120 k-points) on 4 vCPUs (AMD EPYC 9R45).", "Our DFT code, r²SCAN single point with band energies (10 atoms, 60 k-points, bands at 103 k-points): 14 s on 16 vCPUs (AMD EPYC).", "Our DFT code, r²SCAN single point with band energies, 2 runs (10 atoms): 17 s (60 k-points, bands at 16 k-points) and 19 s (80 k-points, bands at 4 k-points) on 4 vCPUs.", "Our DFT code, HSE06 single point (10 atoms, 80 k-points): 1.8 min on 32 vCPUs (AMD EPYC).", "Our DFT code, r²SCAN DFPT Γ-point phonons, permittivity and Born charges with their ground state (10 atoms, 60 k-points, 240-point k-mesh for the density and further k-points of its own for the field's response): 16 min on 4 vCPUs (Intel Xeon Platinum 8488C).", "pydefect, finite-size charge corrections, 8 runs: 2 s each on 4 vCPUs (AMD EPYC), summing to 16 s.", "Its runs, timed or not, include those on the perfect crystal, and any on an element, but not those behind its hull of competing phases."]}}